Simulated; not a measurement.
{"formula": "CrNi6Cu", "space_group": "P4/mmm", "property": "optical response and colour of a metal", "method": {"name": "r²SCAN", "program": "dft", "known_error": "In our tests on 21 metals, its reflectance near 633 nm missed the measured one by 4 percentage points in the median, but by 19 to 28 in copper, TiN and AuAl₂, and in an earlier test by 38 in VN."}, "notes": ["The spectrum is that of independent particles, without local fields or spin–orbit coupling. The free electrons' damping isn't calculated, but taken as 0.1 eV. The transitions between bands are smeared by 0.1 eV, and their lifetimes, which would smooth peaks and dips, are left out.", "A reflectance is a flat surface's at normal incidence, and the colour is that of its mirror reflection in daylight. They and ε are means over polarisations. The film is free-standing and has that mean ε, and the sunlight is AM1.5G. The sphere is far smaller than the wavelength, and a value for a range is a mean over photon energy.", "These are the figures of the magnetic order that is given, and can change much with that order. The plasma energy and colour can be far off if the moments are false.", "The lowest plasmon is taken as the first energy at which ε₁ rises through zero with an ε₂ under 2, or under 5 if that zero is sharp. The strongest peak of energy loss can lie far higher. Over 8 eV ε₁ often grazes zero, so the plasmon can be many eV wide, and another zero could have counted. Its energy hasn't been tested against measurement.", "The remaining notes are on the crystal's structure and ground state.", "r²SCAN puts the magnetic metals Cr, Fe and Co too low in energy beside many of their compounds, so one that has been made can seem unstable, most of all where that element is among its competing phases.", "r²SCAN can give a metal moments that are too large, or that the real one lacks, and can choose the wrong order."], "structure": {"cell": {"a": 3.513, "c": 7.011}, "sites": [["Cr", "1a", 0, 0, 0], ["Ni", "1c", 0.5, 0.5, 0], ["Ni", "1d", 0.5, 0.5, 0.5], ["Ni", "4i", 0, 0.5, 0.2509], ["Cu", "1b", 0, 0, 0.5]], "relaxed_in": "r²SCAN", "starting_structure": "a calculated one from the Alexandria database"}, "values": {"unscreened_plasma_energy_of_free_electrons_eV": 3.87, "least_unscreened_plasma_energy_over_polarisations_eV": 2.58, "polarisation_of_plasmon_and_onset": "across c", "lowest_plasmon_eV": 11.37, "interband_onset_eV": null, "reflectance_percent": {"450 nm": 67, "550 nm": 71, "633 nm": 72, "650 nm": 72}, "permittivity_at_633_nm": {"ε1": -18, "ε2": 30}, "interband_ε2": {"0.5 eV": 98, "0.75 eV": 94, "1 eV": 60, "1.25 eV": 56, "1.5 eV": 51, "2 eV": 29, "3 eV": 14, "5 eV": 4.7}, "plasmonic_quality_−ε1/ε2_at_633_nm": 0.61, "colour_CIELAB": {"L*": 87, "a*": 0, "b*": 3, "C*": 3}, "sunlight_absorbed_by_an_opaque_piece_percent": 29, "daylight_through_a_10_nm_film_percent": 16, "width_of_hyperbolic_range_eV": 0.0, "absorption_of_a_small_sphere_in_water_um2_per_um3": {"400 to 700 nm": 11, "700 to 1350 nm": 2.7}, "mean_interband_ε2_from_800_to_2500_nm": 71}, "ground_state": {"method": "r²SCAN", "program": "dft", "energy_above_hull_meV_per_atom": 31, "magnetic_order": "ferrimagnetic"}, "notes_on_the_results": {"notes": ["The free electrons' plasma energy is 3.87 eV (4.4 across c and 2.6 along c). The plasmon is given for light polarised across c, where the crystal conducts best. That polarisation's ε₁ first rises through zero at 10.49 eV, but with an ε₂ of 2.0 that is too damped to count as a plasmon. With such a loss a zero counts only if its width is under a fifth of its energy, and this one's width is 5.72 eV. The lowest zero that is sharp, or has little loss, is the plasmon at 11.37 eV.", "Up to 8 eV, the mean ε₂ of the transitions between bands has a local peak of 7.2 at 6.0 eV. For light polarised across c, the ε₂ of the transitions between bands is already over 1 at 0.3 eV, the lowest energy that is looked at, so no onset is given. A clear window, in which it stays under 1 just above the plasmon, is looked for only where the plasmon lies under 5 eV.", "Between 0.5 and 5 eV, a small sphere of it in water absorbs with its most prominent peak at 4.82 eV, where its cross-section for each volume is 108 μm² per μm³ and ε is −2.7 + 4.6i. The sphere's plasmon needs ε₁ near −3.5 and a small ε₂.", "From 0.3 eV, the lowest energy that is looked at, to 0.72 eV, ε₁ is negative for one polarisation and positive for another. But to count as hyperbolic it has to be larger in size than ε₂ in both, and no such range is 0.05 eV wide. Within that stretch it comes nearest at 0.42 eV, where ε is −65 + 111i across c and 71 + 122i along c."]}, "run_times": {"this_property": ["r²SCAN single point with independent-particle optics (8 atoms, 1,024 k-points, 137 bands, k·p interpolation between the k-points, spin-polarised): 4.2 min on 4 vCPUs (AMD EPYC)."]}}